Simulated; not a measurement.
{"formula": "BiCoO3", "space_group": "Pnma", "property": "dielectric response", "method": {"name": "r²SCAN+U (U = 2.3 eV on Co) finite displacements for the vibrations and the Born charges, by forces and Berry phases, and PBEsol+U (U = 3.32 eV on Co) perturbation theory for the electronic permittivity, at 0 K, in its magnetic order", "program": "dft", "known_error": "In our tests on magnetic insulators, nearly all with a U, PBEsol's electronic permittivity on its own structures was typically 17% above the measured one (17 crystals, whose mean errors ran from 5 to 40%), and in CrN, where it stood in as it does here, both permittivities were about 35% above those of one measured film."}, "notes": ["The indices and the reflectance, at normal incidence, hold well below the gap and above the vibrations, and the polarisability is by Clausius and Mossotti's relation. A single permittivity is a mean over directions, and the single index and the reflectance follow from the mean electronic permittivity. The principal indices are listed lowest first, and the birefringence is their spread.", "Tensors have x along a and y in the plane of a and b, and a Born tensor is that of the atom at its site's listed position, with a row for each direction of the field. An element's sites are numbered in the structure's order.", "The listed frequencies are harmonic, at Γ and transverse, with each degenerate set given once, and a negative one is imaginary. Stability away from Γ wasn't calculated.", "The values leave out spin–orbit coupling.", "The remaining notes are on the crystal's structure and ground state.", "In our tests on oxides, the gap in r²SCAN with a U missed measured ones by 0.5 eV on average, and was about as often too wide as too narrow.", "r²SCAN+U can choose the wrong magnetic order, or give one to a crystal that really has none."], "caution": "Some of these results are doubtful; see the notes after them.", "structure": {"cell": {"a": 5.529, "b": 7.914, "c": 5.389}, "sites": [["Bi", "4c", 0.0486, 0.25, 0.4982], ["Co", "4a", 0, 0, 0], ["O", "4c", 0.4695, 0.25, 0.5957], ["O", "8d", 0.2078, 0.5405, 0.6813]], "relaxed_in": "r²SCAN+U (U = 2.3 eV on Co)", "starting_structure": "a calculated one from the Materials Project"}, "values": {"static_permittivity": null, "electronic_permittivity": 12.8, "ionic_permittivity": null, "refractive_index": 3.57, "principal_refractive_indices": [3.367, 3.423, 3.909], "birefringence": 0.542, "reflectance_below_the_gap": 0.317, "electronic_polarisability_Å3_per_formula_unit": 11.2, "static_permittivity_tensor": null, "electronic_permittivity_tensor": [[15.3, 0, 0], [0, 11.7, 0], [0, 0, 11.3]], "born_charges_e": [{"site": "Bi", "mean": 5.16, "tensor": [[5.34, 0, 0.8], [0, 5.24, 0], [0.32, 0, 4.91]]}, {"site": "Co", "mean": 4.36, "tensor": [[5.48, -0.21, 0.97], [0.65, 3.48, 0.2], [0.73, -0.12, 4.13]]}, {"site": "O1", "mean": -2.91, "tensor": [[-2.88, 0, -0.62], [0, -2.81, 0], [-0.61, 0, -3.03]]}, {"site": "O2", "mean": -3.31, "tensor": [[-3.97, 0.14, 0.45], [0.52, -2.96, -0.15], [0.53, -0.25, -3.0]]}], "infrared_active_frequencies_cm-1": [-37, 65, 78, 100, 105, 163, 199, 209, 228, 234, 242, 255, 278, 283, 287, 313, 324, 341, 393, 442, 461, 464, 498, 501, 501], "permittivity_that_each_adds": null, "other_optical_frequencies_cm-1": [49, 52, 69, 72, 95, 102, 126, 128, 192, 193, 207, 219, 234, 250, 259, 272, 290, 309, 309, 333, 361, 362, 379, 389, 405, 425, 439, 468, 498, 537, 584, 601], "highest_polar_longitudinal_frequency_cm-1": 568}, "ground_state": {"method": "r²SCAN+U", "program": "dft", "energy_above_hull_meV_per_atom": 102, "magnetic_order": "antiferromagnetic", "kind_of_order_is_decided_in_this_method": false}, "notes_on_the_results": {"notes": ["Perturbation theory here doesn't take r²SCAN with spin, so the electronic permittivity is PBEsol+U's, on the same structure. HSE06 gave no electronic permittivity. The electrons settled in another magnetic state. So PBEsol stood in for HSE06, with a U of 3.32 eV on Co. In our tests PBEsol+U's value was 8 to 34% above HSE06's in seven magnets, and 81% in one with a narrow gap, so it doesn't compare well with another crystal's in HSE06.", "The static permittivity is too unsure to count as a result. A vibration at Γ is imaginary, at 37i cm⁻¹, so in r²SCAN+U the crystal would distort, unless zero-point motion or heat holds it. The ions' response holds only at a minimum. Moving the atoms along the vibration at 37i cm⁻¹ would lower the space group to Pna2_1. From the electrons and the real vibrations alone, the static permittivity would be 129 along a, 23.2 along b and 92.6 along c, with a mean of 81.6.", "The lowest optical vibration's kinetic energy is 61% O, 27% Bi and 12% Co, and the highest one's 100% O.", "By site, the lowest vibration's kinetic energy is 54% O2, 27% Bi and 12% Co.", "With so narrow a gap the electronic permittivity can be far off.", "The structure's symmetry forbids piezoelectricity.", "For comparison, the crystal was relaxed again and calculated wholly in PBEsol, with a U of 3.32 eV on Co. Its volume there is 1.2% smaller. That gives a mean electronic permittivity of 13.12 and no firm static one, with the lowest vibration at 30 cm⁻¹. That relaxation, and any run in PBEsol with phonons or Berry phases, count in this record's times, but not in its values.", "The remaining notes are on the crystal's structure and ground state.", "Another structure of this formula, one from the Materials Project in space group P4mm, lies 59 meV per atom below the crystal."]}, "run_times": {"this_property": ["r²SCAN+U finite-difference Γ-point phonons with their ground state, 2 runs (20 atoms, spin-polarised): 32 min (96 k-points) and 1.9 h (392 k-points) on 16 vCPUs (AMD EPYC).", "r²SCAN+U single point with Berry-phase polarisation, 18 runs (20 atoms, 245 k-points, spin-polarised): 2.2 to 11 min each on 16 vCPUs, summing to 99 min.", "HSE06 single point, 2 runs (20 atoms, 36 k-points, spin-polarised): 9.1 to 51 min each on 16 vCPUs (AMD EPYC).", "HSE06 DFPT permittivity and Born charges with their ground state (20 atoms, 36 k-points, spin-polarised): 73 min on 32 vCPUs (AMD EPYC).", "PBEsol+U single point, 6 runs (20 atoms, spin-polarised): from 10 s (24 k-points, light settings) to 25 s (36 k-points) on 4 vCPUs (AMD EPYC), summing to 1.7 min.", "PBEsol+U single point, 3 runs (20 atoms, spin-polarised): from 15 s to 25 s (both of those: 180 k-points) on 16 vCPUs (AMD EPYC), summing to 59 s.", "PBEsol+U search for the lowest filling of the orbitals, 3 runs (20 atoms, 18 k-points, spin-polarised, light settings): 11 to 57 s each on 4 vCPUs (AMD EPYC), summing to 83 s.", "PBEsol+U single point with band energies, 4 runs (20 atoms, 180 k-points, spin-polarised): from 21 s (bands at 41 k-points) to 37 s (bands at 183 k-points) on 16 vCPUs (AMD EPYC), summing to 1.9 min.", "PBEsol+U DFPT permittivity and Born charges with their ground state (20 atoms, 180 k-points, 720-point k-mesh for the field's response in a reduced basis, spin-polarised): 12 min on 32 vCPUs (AMD EPYC).", "PBEsol+U relaxation (20 atoms, 72 k-points, spin-polarised, 9 steps): 58 s on 16 vCPUs (AMD EPYC).", "PBEsol+U DFPT Γ-point phonons, permittivity and Born charges with their ground state (20 atoms, 180 k-points, 720-point k-mesh for the field's response in a reduced basis, spin-polarised): 74 min on 32 vCPUs (AMD EPYC).", "Together these used 167 vCPU-hours."]}}